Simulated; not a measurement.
{"formula": "Ti5As3N", "space_group": "P6_3/mcm", "property": "electric field gradients and quadrupole couplings", "method": {"name": "r²SCAN", "program": "dft", "known_error": "In our tests on 74 crystals, 83 quadrupole couplings of various elements lay typically 10% from the measured ones, and within 25% four times in five, though small ones can be far off."}, "notes": ["The gradients are for atoms at rest. Vzz is the tensor's principal value of largest size. A coupling is the size of eQVzz/h, for the isotope's tabulated quadrupole moment Q (Stone, IAEA, INDC(NDS)-0833, 2021). A site's number counts its element's sites in the structure's order."], "caution": "Some of these results are doubtful; see the notes after them.", "structure": {"cell": {"a": 7.392, "c": 5.349}, "sites": [["Ti", "4d", "1/3", "2/3", 0], ["Ti", "6g", 0.2252, 0, 0.25], ["As", "6g", 0.596, 0, 0.25], ["N", "2b", 0, 0, 0]], "relaxed_in": "r²SCAN", "starting_structure": "a calculated one from the Alexandria database"}, "values": {"sites": {"Ti1": {"Vzz_1e21_V_per_m2": -1.72, "asymmetry": 0.0, "isotope": "49Ti", "quadrupole_coupling_size_MHz": 10.3, "highest_NQR_line_MHz": 2.21}, "Ti2": {"Vzz_1e21_V_per_m2": 2.69, "asymmetry": 0.12, "isotope": "49Ti", "quadrupole_coupling_size_MHz": 16.1, "highest_NQR_line_MHz": 3.44}, "As": {"Vzz_1e21_V_per_m2": 11.0, "asymmetry": 0.72, "Vzz_axis": "along c", "isotope": "75As", "quadrupole_coupling_size_MHz": 82.4, "highest_NQR_line_MHz": 44.7}, "N": {"Vzz_1e21_V_per_m2": -0.76, "asymmetry": 0.0, "isotope": "14N", "quadrupole_coupling_size_MHz": 0.376, "highest_NQR_line_MHz": 0.282}}}, "ground_state": {"method": "r²SCAN", "program": "dft", "energy_above_hull_meV_per_atom": 41, "magnetic_order": "none"}, "notes_on_the_results": {"notes": ["By Löwdin's projections, As's p orbital along the axis of Vzz holds 1.23 electrons, and the two across it 1.33 each on average. These counts move charge from anions to cations, so they compare only between sites with like neighbours, and to about 0.03 electron. In our tests an imbalance of under 0.2 electron followed the gradient poorly.", "At Ti1, Ti2 and N, a coarser mesh of k-points may change the gradient by up to a quarter, or by 0.04 × 10²¹ V/m² where it is small."]}, "run_times": {"this_property": ["r²SCAN single point with electric field gradients (18 atoms, 972 k-points): 13 s on 16 vCPUs (AMD EPYC).", "r²SCAN single point with electric field gradients (18 atoms, 441 k-points): 19 s on 4 vCPUs (AMD EPYC).", "r²SCAN single point (18 atoms, 441 k-points): 26 s on 4 vCPUs (AMD EPYC).", "Together these used 6.5 vCPU-minutes."]}}